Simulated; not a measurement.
{"material": "amorphous Zn₄₄Ga₂₈Sn₂₈ oxide", "family": "amorphous oxide semiconductors", "design": {"base": "Zn", "second": "Ga", "second_percent": 28, "third": "Sn", "third_percent": 28, "fourth": null, "fourth_percent": 0}, "nominal_atomic_percent": {"Ga": 11.57, "O": 58.68, "Sn": 11.57, "Zn": 18.18}, "method": "One cell of this glass, which learned potentials quenched from the melt and DFT then relaxed. One cell's values scatter about the glass's. Springs kept the hot anions from pairing. So fast a quench leaves more disorder than a real glass has, and the composition may really crystallise or unmix. VASP then calculated the cells in r²SCAN+rVV10 at one k-point, without spin. A cell counts as relaxed if no force is over 0.15 eV/Å. A learned potential proposes how the ions follow a strain or a field, and directions in which it slides are pinned. That can leave one cell's modulus a fifth too high. The moduli are Voigt's averages, an upper bound. Neighbours are counted within 1.32 times the cation's usual distance to its three nearest anions, and their means are over the cations. The mean bond length averages each kind of bond's median. The formation energy is from the elements' crystals and molecules, whose runs had their own cutoff and k-meshes, with no correction. The electrons' responses are plain r²SCAN's. ε∞ is from our DFT code, by perturbation theory on a 3×3×3 mesh, with the cells as VASP had relaxed them. The ions' part of κ is VASP's, with Born charges from a finite field at one k-point. The spectrum is VASP's, of independent electrons on a 3×3×3 mesh, with the empty bands raised by HSE06's shift. Tauc's line is fitted where α is 30,000 to 200,000 per cm, and no gap is given where it ends well below the cells' lowest transitions. The index is at 633 nm, from our DFT code's ε∞, with that spectrum's dispersion.", "check_against_measurements": {"summary": "Against measurements on dense films and bulk glasses of oxides and oxynitrides, this method's mean error, and its root-mean-square error in a change, were: density 1% low and 5% (45 cases); Young's modulus 18% low and 21% (29 cases); index 1% high and 3% (34 cases); dielectric constant κ 3% low and 37% (76 cases); Tauc gap 13% low and 23% (31 cases, and 1 with no value). Over amorphous materials of all sorts, they were 1% high and 2% for 50 bond lengths, and 1% high and 13% for 53 coordination numbers. No formation energy or thermal conductivity was compared. Those cases had ε∞ from VASP's finite field at one k-point, so the index and κ with our DFT code's ε∞ haven't been compared with measurements.", "properties": {"density": {"bar": "met", "least_change_taken_as_resolved": "12%"}, "Young's modulus": {"bar": "missed, with an error in a change of 21% (23% among films), against a bar of 11% and 64% for predicting no change", "least_change_taken_as_resolved": "26%"}, "refractive index": {"bar": "missed, with an error in a change of 4.1% among films, against a bar of 3.5% and 19% for predicting no change", "least_change_taken_as_resolved": "7%"}, "dielectric constant κ": {"bar": "missed, with an error in a change of 37% (45% among films), against a bar of 15% and 90% for predicting no change", "least_change_taken_as_resolved": "57%"}, "mean bond length": {"bar": "missed, with an error in a change of 2.7% among films, against a bar of 2% and 22% for predicting no change", "least_change_taken_as_resolved": "4%"}, "mean coordination number": {"bar": "missed, with an error in a change of 13% (15% among films), against a bar of 10% and 69% for predicting no change", "least_change_taken_as_resolved": "17%"}}}, "atoms_in_the_cell": {"Ga": 12, "O": 60, "Sn": 12, "Zn": 18}, "density_g_per_cm3": 5.799, "youngs_modulus_gpa": 100.226, "mean_coordination": 4.714, "mean_bond_length_angstrom": 1.983, "formation_energy_ev_per_atom": -1.766, "static_dielectric_constant": 13.283, "refractive_index": 2.052, "bulk_modulus_gpa": 103.696, "shear_modulus_gpa": 37.428, "electronic_dielectric_constant": 4.015, "hse06_gap_between_levels_at_gamma_ev": 2.435, "failures": [], "structure_from_the_learned_potential": {"cubic_cell_side_angstrom": 10.843, "positions_angstrom": {"Ga": [[4.032, 1.558, 7.033], [10.435, 4.826, 4.889], [8.933, 0.93, 3.983], [7.261, 9.657, 9.647], [6.098, 6.222, 1.782], [7.351, 4.477, 7.397], [3.994, 10.24, 1.872], [8.777, 5.57, 2.539], [4.932, 3.849, 9.169], [0.289, 7.777, 2.047], [0.591, 0.034, 1.754], [5.945, 0.508, 4.337]], "O": [[10.669, 7.888, 0.27], [8.503, 5.966, 7.409], [5.575, 7.186, 7.393], [0.923, 6.184, 4.432], [2.553, 6.593, 7.04], [3.478, 10.745, 7.569], [0.014, 0.155, 0.004], [1.427, 9.227, 5.868], [9.523, 7.274, 2.758], [6.629, 4.604, 2.712], [4.207, 2.406, 2.483], [5.315, 6.703, 0.043], [4.66, 0.604, 0.073], [7.893, 7.902, 9.356], [6.165, 4.568, 6.041], [1.773, 1.139, 4.191], [10.568, 3.039, 4.447], [7.867, 0.533, 9.012], [6.341, 7.805, 2.706], [9.62, 2.507, 10.424], [2.026, 9.118, 9.056], [0.886, 3.807, 8.958], [4.214, 5.856, 2.161], [7.101, 2.486, 0.388], [0.404, 4.758, 6.518], [4.714, 1.631, 5.267], [3.408, 9.182, 3.23], [2.199, 6.045, 10.321], [7.833, 5.883, 0.948], [0.212, 1.049, 7.873], [7.802, 10.129, 0.485], [8.782, 3.347, 7.579], [3.996, 6.973, 4.791], [9.686, 5.272, 10.026], [9.761, 0.689, 5.631], [5.542, 9.585, 8.963], [2.407, 0.459, 1.599], [5.617, 10.786, 2.598], [2.459, 2.444, 6.434], [7.329, 1.84, 4.217], [3.647, 9.01, 0.427], [8.728, 5.052, 4.317], [3.59, 4.48, 5.011], [4.411, 3.579, 0.043], [10.134, 9.481, 8.248], [7.839, 9.482, 7.044], [10.304, 4.674, 1.825], [1.31, 2.918, 0.717], [0.458, 9.448, 2.863], [6.595, 4.708, 9.104], [8.282, 10.115, 3.57], [1.891, 6.88, 2.092], [5.648, 9.794, 5.263], [3.899, 4.669, 7.942], [2.02, 3.888, 3.148], [2.463, 1.3, 9.729], [10.124, 1.277, 2.453], [0.051, 6.933, 8.018], [5.197, 2.181, 8.336], [9.834, 7.779, 5.703]], "Sn": [[9.135, 0.242, 7.474], [0.527, 1.911, 9.731], [0.939, 7.317, 6.111], [0.312, 3.038, 2.527], [3.208, 2.59, 4.286], [3.238, 2.088, 0.669], [3.68, 10.251, 9.555], [2.805, 5.781, 3.612], [3.427, 7.002, 0.702], [10.091, 4.812, 8.135], [4.495, 5.83, 6.375], [9.012, 7.9, 7.554]], "Zn": [[6.158, 6.747, 9.181], [5.818, 9.125, 7.009], [0.629, 1.747, 5.753], [2.122, 4.126, 7.403], [9.198, 8.608, 4.133], [1.94, 7.135, 8.806], [1.506, 10.287, 7.458], [2.016, 9.994, 4.204], [7.078, 9.494, 2.134], [0.653, 4.922, 0.038], [5.831, 3.181, 1.68], [7.064, 3.85, 4.45], [5.025, 8.431, 4.025], [0.236, 9.302, 9.938], [9.013, 7.016, 10.756], [6.188, 1.448, 9.861], [8.651, 1.024, 0.282], [8.21, 4.001, 10.588]]}}, "structure_relaxed_by_dft": {"cubic_cell_side_angstrom": 10.799, "positions_angstrom": {"Ga": [[4.043, 1.547, 7.005], [10.38, 4.807, 4.865], [8.908, 0.969, 3.961], [7.249, 9.618, 9.612], [6.06, 6.187, 1.749], [7.322, 4.429, 7.372], [3.99, 10.202, 1.846], [8.678, 5.534, 2.546], [4.925, 3.845, 9.153], [0.26, 7.727, 2.052], [0.577, 0.021, 1.745], [5.947, 0.509, 4.306]], "O": [[10.647, 7.842, 0.261], [8.477, 5.919, 7.357], [5.577, 7.155, 7.35], [0.915, 6.166, 4.412], [2.551, 6.584, 7.006], [3.487, 10.687, 7.532], [0.013, 0.155, 10.787], [1.435, 9.218, 5.837], [9.431, 7.249, 2.737], [6.633, 4.59, 2.708], [4.185, 2.391, 2.49], [5.277, 6.676, 0.025], [4.646, 0.597, 0.084], [7.876, 7.862, 9.309], [6.116, 4.538, 6.031], [1.731, 1.153, 4.146], [10.462, 3.003, 4.406], [7.838, 0.539, 8.977], [6.318, 7.762, 2.688], [9.585, 2.519, 10.393], [2.018, 9.08, 9.014], [0.903, 3.796, 8.928], [4.191, 5.798, 2.144], [7.092, 2.457, 0.431], [0.413, 4.671, 6.48], [4.714, 1.629, 5.24], [3.387, 9.136, 3.2], [2.197, 5.998, 10.276], [7.784, 5.841, 0.907], [0.213, 1.069, 7.831], [7.821, 10.067, 0.489], [8.759, 3.288, 7.534], [3.972, 6.955, 4.763], [9.658, 5.268, 9.971], [9.73, 0.663, 5.6], [5.52, 9.522, 8.948], [2.387, 0.458, 1.589], [5.612, 10.749, 2.566], [2.454, 2.413, 6.406], [7.3, 1.871, 4.198], [3.617, 8.967, 0.414], [8.661, 5.055, 4.347], [3.577, 4.46, 4.999], [4.409, 3.576, 0.072], [10.1, 9.447, 8.19], [7.801, 9.451, 7.008], [10.226, 4.652, 1.832], [1.315, 2.919, 0.716], [0.418, 9.403, 2.876], [6.602, 4.679, 9.097], [8.213, 10.112, 3.572], [1.872, 6.843, 2.082], [5.615, 9.766, 5.245], [3.886, 4.665, 7.929], [1.992, 3.873, 3.156], [2.469, 1.308, 9.678], [10.037, 1.272, 2.389], [0.058, 6.894, 7.962], [5.206, 2.177, 8.31], [9.796, 7.755, 5.66]], "Sn": [[9.093, 0.259, 7.438], [0.528, 1.915, 9.694], [0.946, 7.317, 6.076], [0.301, 3.021, 2.505], [3.19, 2.575, 4.283], [3.231, 2.086, 0.669], [3.667, 10.209, 9.512], [2.792, 5.754, 3.598], [3.4, 6.973, 0.7], [10.059, 4.772, 8.095], [4.469, 5.817, 6.351], [8.971, 7.861, 7.503]], "Zn": [[6.152, 6.723, 9.141], [5.772, 9.101, 6.988], [0.608, 1.761, 5.747], [2.127, 4.096, 7.381], [9.168, 8.614, 4.107], [1.924, 7.101, 8.776], [1.503, 10.268, 7.43], [2.007, 9.973, 4.17], [7.07, 9.436, 2.116], [0.64, 4.922, 0.046], [5.82, 3.14, 1.709], [7.028, 3.837, 4.46], [5.011, 8.403, 4.01], [0.231, 9.26, 9.886], [8.976, 6.995, 10.717], [6.196, 1.443, 9.839], [8.648, 1.028, 0.352], [8.174, 4.001, 10.574]]}}, "run_times": ["r²SCAN response to a field in our DFT code, 4 runs (102 to 104 atoms): 27 to 32 s each on one H100."]}